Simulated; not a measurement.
{"formula": "Na2Nb4O7(SeO3)4", "space_group": "P-1", "property": "Bader charges", "method": {"name": "r²SCAN, with Bader's analysis of the density", "program": "our DFT code", "known_error": "In our tests on over 100 crystals, our DFT code's and VASP's mean charges of an element differed by 0.01 e in the median, and by about 0.3 e at most, in perchlorates, where our DFT code's match a calculation with all the electrons."}, "notes": ["Sites are numbered by element in the order of the structure's list, and are given only where an element's atoms differ by 0.05 e or more.", "A Bader charge is not an oxidation state: in a salt it's usually smaller, and in an alloy it also counts how the atoms share the space.", "Our own script averages the atoms' charges, and gives any maximum of the density on a bond between two like atoms of a non-metal or metalloid to those atoms.", "The remaining notes are on the crystal's structure and ground state.", "The gap in r²SCAN is typically 20 to 30% too narrow, by our tests."], "values": {"mean_charges_e": {"Na": 0.91, "Nb": 2.91, "Se": 2.14, "O": -1.16}, "charges_of_unlike_sites_e": {"O1": -1.16, "O2": -1.15, "O3": -1.17, "O4": -1.18, "O5": -1.15, "O6": -1.14, "O7": -1.19, "O8": -1.18, "O9": -1.13, "O10": -1.13}, "mean_basin_volumes_Å3": {"Na": 9.1, "Nb": 9.2, "Se": 15.7, "O": 15.4}}, "structure": {"cell": {"a": 3.944, "b": 10.198, "c": 10.942, "alpha": 106.09, "beta": 90.04, "gamma": 97.76}, "sites": [["Na", "2i", 0.2726, 0.4367, 0.3612], ["Nb", "2i", 0.0688, 0.054, 0.1816], ["Nb", "2i", 0.1613, 0.3137, 0.7956], ["Se", "2i", 0.157, 0.6758, 0.9159], ["Se", "2i", 0.216, 0.7821, 0.5141], ["O", "1a", 0, 0, 0], ["O", "2i", 0.042, 0.1282, 0.7997], ["O", "2i", 0.0646, 0.1501, 0.3738], ["O", "2i", 0.1042, 0.262, 0.1714], ["O", "2i", 0.101, 0.276, 0.6095], ["O", "2i", 0.1442, 0.3781, 0.9882], ["O", "2i", 0.189, 0.5256, 0.8029], ["O", "2i", 0.259, 0.6336, 0.542], ["O", "2i", 0.3781, 0.6746, 0.206], ["O", "2i", 0.4683, 0.9276, 0.8072]], "relaxed_in": "r²SCAN", "starting_structure": "a calculated one from the Materials Project"}, "ground_state": {"method": "r²SCAN", "program": "our DFT code", "energy_above_hull_meV_per_atom": 0, "magnetic_order": "none"}, "run_times": {"this_property": ["Our DFT code, r²SCAN single point with Bader charges (29 atoms, 108 k-points): 24 s on 16 vCPUs (AMD EPYC)."]}}